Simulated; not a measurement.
{"formula": "Fe2Pd8Te", "space_group": "C2/m", "property": "plasma frequency and Fermi velocity", "method": {"name": "r²SCAN", "program": "The DFT code and BoltzTraP2 26.3.1", "known_error": "In our tests on 28 metals, its plasma frequencies missed the measured ones by 13% in the median and were mostly too high, most of all in the magnets Fe and FeSn, at 1.7 and 2.6 times the measured."}, "notes": ["BoltzTraP2 interpolated the bands from 2691 irreducible k-points. The sums over the Fermi surface are at 300 K, without spin–orbit coupling. The plasma frequency is Drude's, unscreened. All electrons are taken to have one mean free path λ, which isn't calculated. Correlations that make electrons heavier are left out.", "These are the figures of the magnetic order that is given, and can change much with that order.", "The remaining notes are on the crystal's structure and ground state.", "r²SCAN can give a metal moments that are too large, or that the real one lacks, and can choose the wrong order."], "caution": "The crystal's structure or ground state is in some doubt; see the notes after the results.", "values": {"plasma_frequency_eV": 3.54, "rms_fermi_velocity_1e5_m_per_s": 3.47, "resistivity_times_mean_free_path_1e-16_ohm_m2": 16.1, "lowest_plasma_frequency_eV": 3.3, "highest_plasma_frequency_eV": 3.75, "resistivity_times_mean_free_path_along_best_axis_1e-16_ohm_m2": 14.7, "resistivity_times_mean_free_path_along_worst_axis_1e-16_ohm_m2": 18.7, "spin_polarisation_of_current_percent": 44}, "structure": {"cell": {"a": 13.947, "b": 4.048, "c": 6.178, "beta": 105.6}, "sites": [["Fe", "4i", 0.2798, 0, 0.3462], ["Pd", "4i", 0.1007, 0, 0.4685], ["Pd", "4i", 0.1802, 0, 0.9247], ["Pd", "4i", 0.3416, 0, 0.7724], ["Pd", "4i", 0.4558, 0, 0.2669], ["Te", "2a", 0, 0, 0]], "relaxed_in": "r²SCAN", "starting_structure": "a calculated one from the Alexandria database"}, "ground_state": {"method": "r²SCAN", "program": "dft", "energy_above_hull_meV_per_atom": 39, "magnetic_order": "ferromagnetic", "kind_of_order_is_decided_in_this_method": false}, "notes_on_the_results": {"notes": ["The plasma frequency is 3.75 eV at 6° from the normal to the ab plane, 3.55 along b and 3.30 at 6° from a, with a root mean square of 3.54.", "The resistivity times λ is 14.7 × 10⁻¹⁶ Ω m² along b, 15.6 at 6° from c and 18.7 at 6° from the normal to the bc plane, with a harmonic mean of 16.1.", "The mean plasma frequency is 3.01 eV for the majority spin and 1.86 eV for the minority spin, which add in squares. In these sums the two spins have 0.20 and 0.41 states per eV and atom, with root-mean-square velocities of 5.18 and 2.22 × 10⁵ m/s. With one relaxation time, the current's spin polarisation is 44%, in favour of the majority spin.", "The remaining notes are on the crystal's structure and ground state.", "The magnetic order is undecided, since the lowest states are too close to rank with confidence."]}, "run_times": {"this_property": ["r²SCAN single point with band energies, 15 runs (11 atoms, 576 k-points, spin-polarised): from 33 s (bands at 128 k-points) to 67 s (bands at 320 k-points) on 16 vCPUs, summing to 12 min.", "BoltzTraP2, band interpolation and Boltzmann transport, 4 runs (11 atoms, 11 bands): from 7 s (128 irreducible k-points) to 35 s (2,691 irreducible k-points) on 4 vCPUs (Intel Xeon), summing to 60 s.", "Together these used 3.4 vCPU-hours."]}}